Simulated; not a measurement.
{"formula": "LaAgGa", "space_group": "Pmma", "property": "plasma frequency and Fermi velocity", "method": {"name": "r²SCAN", "program": "The DFT code and BoltzTraP2 26.3.1", "known_error": "In our tests on 28 metals, its plasma frequencies missed the measured ones by 13% in the median and were mostly too high, most of all in the magnets Fe and FeSn, at 1.7 and 2.6 times the measured."}, "notes": ["BoltzTraP2 interpolated the bands from 1518 irreducible k-points. The sums over the Fermi surface are at 300 K, without spin–orbit coupling. The plasma frequency is Drude's, unscreened. All electrons are taken to have one mean free path λ, which isn't calculated. Correlations that make electrons heavier are left out."], "caution": "The crystal's structure or ground state is in some doubt; see the notes after the results.", "structure": {"cell": {"a": 4.339, "b": 4.156, "c": 8.235}, "sites": [["La", "2e", 0.25, 0, 0.2337], ["Ag", "2f", 0.25, 0.5, 0.5997], ["Ga", "2f", 0.25, 0.5, 0.9218]], "relaxed_in": "r²SCAN", "starting_structure": "a calculated one from the Alexandria database"}, "values": {"plasma_frequency_eV": 3.56, "rms_fermi_velocity_1e5_m_per_s": 4.31, "resistivity_times_mean_free_path_1e-16_ohm_m2": 18.0, "lowest_plasma_frequency_eV": 2.84, "highest_plasma_frequency_eV": 4.09, "resistivity_times_mean_free_path_along_best_axis_1e-16_ohm_m2": 13.6, "resistivity_times_mean_free_path_along_worst_axis_1e-16_ohm_m2": 32.4}, "ground_state": {"method": "r²SCAN", "program": "dft", "energy_above_hull_meV_per_atom": 50, "magnetic_order": "none"}, "notes_on_the_results": {"notes": ["The plasma frequency is 4.09 eV along a, 3.65 along b and 2.84 along c, with a root mean square of 3.56. On their own k-mesh, these sums have 0.65 states per eV and atom at the Fermi level.", "The resistivity times λ is 13.6 × 10⁻¹⁶ Ω m² along a, 16.1 along b and 32.4 along c, with a harmonic mean of 18.0.", "The remaining notes are on the crystal's structure and ground state.", "The crystal lies 50 meV per atom above another structure of this formula, one built by analogy with a form of CeAgGa, in space group Imm2."]}, "run_times": {"this_property": ["r²SCAN single point with band energies (6 atoms, 294 k-points, bands at 105 k-points): 20 s on 4 vCPUs (Intel Xeon).", "r²SCAN single point with band energies, 6 runs (6 atoms, 294 k-points): from 9 s (bands at 252 k-points) to 21 s (bands at 1,518 k-points) on 16 vCPUs (Intel Xeon), summing to 1.7 min.", "BoltzTraP2, band interpolation and Boltzmann transport, 4 runs (6 atoms, 6 bands): from 6 s (105 irreducible k-points) to 23 s (1,518 irreducible k-points) on 4 vCPUs (AMD EPYC), summing to 41 s.", "Together these used 31 vCPU-minutes."]}}